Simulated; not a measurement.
{"stack_from_the_bottom_up": "TiAl(101) | about 7.5 Cl atoms per nm² | TiAl(101)", "subject": "The electrical resistance and the adhesion of a join that holds foreign atoms, such as an etch, a precursor or the air leaves, as at the floor of a via in a chip's wiring.", "series": ["Conductors on both sides of about 7.5 Cl atoms per nm² (what changes is the conductor)", "About 7.5 foreign atoms per nm² between two crystals of TiAl(101) (what changes is their element)"], "method": {"structure": "Plane-wave PAW r²SCAN in our DFT code, at 0 K, with a smooth cutoff centred on 450 eV and no spin–orbit coupling. The slab has 109 atoms and 69 Å², with vacuum beyond it and a dipole correction. Its crystals share one plane lattice, at which each bulk was relaxed along the normal. Each lead's outer planes keep that bulk's spacing, and the upper ones move as one block. The rest was relaxed with 12 k-points in the plane and 0.2 eV of Gaussian smearing, with spin. The candidate forms were ranked without spin, and only the lowest few were tried with it.", "search": "The learned potentials PET-MAD-XS and PET-MAD proposed forms, in 2,160 relaxations and short anneals. Those varied each crystal's translation and twin, the foreign atoms' places, those of a compound's unlike atoms, and the number of each lead's atoms at its face (by whole formula units), which come from or go to its bulk. The first, independent searches ended 0.05, 0.09, 0.09 and 0.09 J/m² over PET-MAD's lowest, and others went on from their forms, so a lower one may well exist. r²SCAN relaxed 12 forms, and the lowest that kept both leads' crystals whole is given. The faces, their orientation and the repeat were chosen, and the foreign atoms were kept at the join and from forming a gas's molecules, so their loss wasn't tried.", "resistance": "Landauer transmission at zero bias between two semi-infinite perfect crystals, from plane-wave PAW DFT in our DFT code, in r²SCAN, PBEsol and LAK (the meta-GGA of Lebeda, Aschebrock and Kümmel), all on one structure. The junction's potential comes from a slab of 189 atoms, with about 15 Å or more of each crystal, k-points that span 38 Å or more, a Gaussian smearing of 0.1 eV and no search for lower electronic states. Each crystal's potential comes from a bulk run of its own. The plane waves fade out smoothly around 360 eV in r²SCAN, 390 eV in PBEsol and 570 eV in LAK. The conductance per area, G, is averaged over the electrons' energies at 300 K, with the atoms at rest, and is summed over 72 inequivalent k-points in r²SCAN, on a fixed mesh of 14×10. With G₁ and G₂ the perfect crystals' ballistic conductances, the specific resistance is 1/G − (1/G₁ + 1/G₂)/2, a formula that takes the arriving electrons' directions to be randomised. 1 fΩ m² is 10⁻¹⁵ Ω m².", "adhesion": "The work of separation is the least that was found for a cut at the join, with the foreign atoms free to take any place on either face, so a fast crack may need more. The leads' atoms only relax after each such move, though that can rebuild a face. None comes from or goes to the bulk on parting, so the faces keep any vacancies of the join. The potentials relaxed 853 partings, and r²SCAN their best 6. Those came from two independent searches, whose works agreed within 0.01 J/m². They tried other places for the foreign atoms only in cuts that ran among them or within about a plane of the nearest, though then from any depth, and only relaxed the other cuts. Each half keeps the stack's plane lattice, and was shaken and relaxed by r²SCAN, with no other search for reconstructions. The energies are single points with 24 k-points and 0.15 eV of smearing, extrapolated to none, each with a search for lower electronic states, which tries other magnetic orders in r²SCAN only. PBEsol and RPBE use r²SCAN's structures, scaled evenly to their own mean volume of the two leads."}, "checks_and_errors": {"resistance": "This method missed its lab check. On sharp joins of 27 pairs of elemental metals, the main method differed from the resistances measured in cold, mostly sputtered multilayers by a factor of 1.8 on average, with 16 too high, and several off by over threefold. A magnet counted by a quarter of the sum of its two spins' resistances. Without the 4 pairs that mix most in those samples the mean factor was 1.6. Where two pairs' measurements differ by over 75%, it ordered them rightly 83% of the time. Through a layer of h-BN it was many orders of magnitude under the one measurement, whose transferred sheet may not have been in clean contact. We found no usable measurement for a conducting liner, a residue or a compound's join. As a second code, SIESTA with TBtrans repeated 88 of our smaller junctions in PBEsol, on the same structures and by the same formula. Of those, 53 had a liner or residue, and 81 were drawn at random. It gave no result on 2 more. It hadn't finished 2 more. Our DFT code's whole resistance differed from SIESTA's by a median 1.9%, and by at most 17%.", "adhesion": "Works of adhesion missed our lab check, on 12 similar pairs, nearly all with Cu. Clean cells at 0 K differed from the measurements, most of which were made hot, by 99% of their size on average (10 too high).", "our_tests_of_these_stacks": "In 12 stacks, longer leads with refined k-points moved the resistance by under 4%, but by 9% through graphene. In eight, denser k-points moved the work by under 1%. The structure is far less sure. Nearly tied forms have differed twofold in resistance. In ten such joins a repeat of 1.6 to 2 times the area, with nearly the same amount, changed the resistance by a median 11% and by up to 33%. It changed the work by a median 11% and by up to 43%, except that the weakest join's doubled. Those changes include any misses of the searches. In 12 drawn at random, a search of twice the effort from another seed ended over 0.01 J/m² lower twice and higher twice, by up to 0.09 J/m² (about 4% of a typical work). ", "limits": "A join with foreign atoms is in the lowest form that was found with the conductors' faces free to rearrange, and not as a process would leave it. Leads of one conductor are aligned or twinned, so their clean join has no ordinary grain boundary and little or no resistance, whereas two conductors' has its own. The repeat is too small for wide islands. Semilocal functionals can make an oxide or a halide conduct too well."}, "layers_in_r²SCAN": {"lower TiAl": {"crystal": "L10", "surface_cells": 5, "principal_strains_in_the_plane_percent": [0.0, 0.0], "strain_along_the_normal_percent": 0.0}, "Cl": {"atoms": {"Cl": 5}, "atoms_per_nm2": 7.2, "range_of_their_heights_A": 1.66}, "upper TiAl": {"crystal": "L10", "surface_cells": 5, "principal_strains_in_the_plane_percent": [0.0, 0.0], "strain_along_the_normal_percent": 0.0, "least_angle_between_its_closest_rows_and_those_of_the_crystal_below_deg": 0, "orientation": "the lower lead's"}, "the_conductor's_atoms_at_the_join_beyond_two_perfect_faces": 4}, "resistance": {"by_method": {"r²SCAN": {"specific_resistance_fOhm_m2": 2.63, "conductance_per_fOhm_m2": 0.2616, "perfect_crystal's_ballistic_conductance_per_fOhm_m2": 0.838, "percent_of_channels_reflected": 68.8, "change_in_the_resistance_on_every_other_k_point_percent": 1.1}, "PBEsol": {"specific_resistance_fOhm_m2": 2.42, "conductance_per_fOhm_m2": 0.2805, "perfect_crystal's_ballistic_conductance_per_fOhm_m2": 0.87, "percent_of_channels_reflected": 67.8, "change_in_the_resistance_on_every_other_k_point_percent": 1.3}, "LAK": {"specific_resistance_fOhm_m2": 2.73, "conductance_per_fOhm_m2": 0.254, "perfect_crystal's_ballistic_conductance_per_fOhm_m2": 0.83, "percent_of_channels_reflected": 69.4, "change_in_the_resistance_on_every_other_k_point_percent": 0.7}}, "range_across_methods_as_percent_of_their_mean": 12.2, "what_it_adds_to_a_via_of_10_by_10_nm_in_r²SCAN_ohm": 26.3, "spin": "These resistances are without spin. "}, "adhesion": {"the weakest cut": {"work_of_separation_J_m2": {"r²SCAN": 0.76, "PBEsol": 1.11, "RPBE": 0.46}, "Cl_atoms_on_each_half": {"lower": 3, "upper": 2}, "outer_layers_of_each_relaxed_half_ending_at_its_face": {"lower": "5 Al + 5 Ti / 5 Al + 5 Ti / 3 Cl", "upper": "5 Al + 5 Ti / 2 Al + 2 Ti + 1 Cl / 1 Cl"}, "work_functions_of_the_parted_faces_in_r²SCAN_eV": {"lower half": 4.43, "upper half": 4.36}}}, "other_low_forms": [{"r²SCAN_energy_over_the_given_form_J_m2": 0.016, "r²SCAN_specific_resistance_fOhm_m2": 2.75}, {"r²SCAN_energy_over_the_given_form_J_m2": 0.112, "the_conductor's_atoms_at_the_join_beyond_two_perfect_faces": 6, "r²SCAN_specific_resistance_fOhm_m2": 2.42}], "with_copper_for_comparison": {"Cu(111) | about 7.5 Cl atoms per nm² | Cu(111)": {"specific_resistance_fOhm_m2": {"r²SCAN": 3.69, "PBEsol": 2.92, "LAK": 4.34}, "work_of_separation_J_m2": {"r²SCAN": 0.26, "PBEsol": 0.26}}}, "bonds_and_charges_in_r²SCAN": {"Cl": {"its_atoms": {"Cl": {"atoms": 5, "mean_hirshfeld_moment_muB": 0.02}}, "their_neighbours": {"Cl-Al": {"shortest_A": 2.45, "within_2.68_A": {"for_each_atom": 0.4, "mean_A": 2.46}}, "Cl-Cl": {"shortest_A": 3.01}, "Cl-Ti": {"shortest_A": 2.39, "within_2.96_A": {"for_each_atom": 3.0, "mean_A": 2.51}}}, "the_leads'_atoms_within_its_range_of_heights": {"Al": {"atoms": 2, "mean_hirshfeld_moment_muB": 0.02}, "Ti": {"atoms": 2, "mean_hirshfeld_moment_muB": 0.77}}, "the_leads'_atoms_that_it_touches_beyond_that_range": {"Al": {"atoms": 2, "mean_hirshfeld_moment_muB": -0.01}, "Ti": {"atoms": 8, "mean_hirshfeld_moment_muB": -0.19}}}, "the leads' deeper relaxed planes": {"lower TiAl": {"Al": {"atoms": 10, "mean_hirshfeld_moment_muB": -0.01}, "Ti": {"atoms": 10, "mean_hirshfeld_moment_muB": -0.19}}, "upper TiAl": {"Ti": {"atoms": 10, "mean_hirshfeld_moment_muB": 0.24}, "Al": {"atoms": 10, "mean_hirshfeld_moment_muB": 0.01}}}}, "notes": ["From the bottom up, the repeat's layers of atoms around the Cl are 5 Al + 5 Ti / 5 Al + 5 Ti (over 0.7 Å) / 5 Cl + 2 Al + 2 Ti (over 1.7 Å) / 5 Al + 5 Ti / 5 Al + 5 Ti, with 2.3, 2.5, 2.5 and 2.3 Å between their mean heights. The plane there that the fewest bonds between the leads' atoms cross has 21% as many as in the lower crystal, counting a bond as fading from 2.9 to 3.23 Å.", "On parting, 2 Al + 2 Ti of the leads moved by over 1 Å (up to 3.0), and the work includes whatever that rebuilding gains.", "r²SCAN found moments of up to 1.4 μB in the stack, 1.4 μB in the lower half and 1.4 μB in the upper half, counting the slab's far faces.", "RPBE found moments of up to 0.9 μB in the stack, 1.0 μB in the lower half and 1.0 μB in the upper half, counting the slab's far faces.", "PBEsol found moments of up to 0.6 μB in the upper half, counting the slab's far faces."], "structure": {"about": "The relaxed slab. Its first 20 atoms and its next 20 are perfect crystal, which the lower and the upper lead continue.", "cell_A": [[7.4861, 0.0, 0.0], [-3.077, 9.2796, 0.0], [0.0, 0.0, 38.0]], "atoms_A": [["Al", 1.538, 3.882, 8.812], ["Al", 4.799, 7.593, 8.812], ["Al", 3.651, 2.026, 8.812], ["Al", -0.574, 5.738, 8.812], ["Al", 5.764, 0.17, 8.812], ["Ti", 4.225, 4.81, 8.812], ["Ti", 0.0, 8.521, 8.812], ["Ti", 6.338, 2.954, 8.812], ["Ti", 2.113, 6.666, 8.812], ["Ti", 0.964, 1.098, 8.812], ["Al", 2.595, 5.084, 6.5], ["Al", -1.63, 8.796, 6.5], ["Al", 4.707, 3.228, 6.5], ["Al", 0.482, 6.94, 6.5], ["Al", 6.82, 1.372, 6.5], ["Ti", 5.282, 6.012, 6.5], ["Ti", 4.133, 0.444, 6.5], ["Ti", -0.092, 4.156, 6.5], ["Ti", 3.169, 7.868, 6.5], ["Ti", 2.021, 2.3, 6.5], ["Ti", 4.866, 3.169, 27.722], ["Ti", 0.641, 6.881, 27.722], ["Ti", 6.979, 1.313, 27.722], ["Ti", 2.753, 5.025, 27.722], ["Ti", -1.472, 8.737, 27.722], ["Al", 2.179, 2.241, 27.722], ["Al", 5.44, 5.953, 27.722], ["Al", 4.292, 0.386, 27.722], ["Al", 0.067, 4.097, 27.722], ["Al", 3.328, 7.809, 27.722], ["Ti", 3.81, 1.967, 30.035], ["Ti", -0.416, 5.679, 30.035], ["Ti", 5.922, 0.111, 30.035], ["Ti", 1.697, 3.823, 30.035], ["Ti", 4.958, 7.535, 30.035], ["Al", 1.123, 1.039, 30.035], ["Al", 4.384, 4.751, 30.035], ["Al", 0.159, 8.463, 30.035], ["Al", 6.496, 2.895, 30.035], ["Al", 2.271, 6.607, 30.035], ["Al", 6.002, 0.378, 15.501], ["Al", 1.645, 4.026, 15.888], ["Al", -2.483, 7.828, 15.654], ["Al", 3.858, 2.2, 15.785], ["Al", -0.462, 5.906, 15.715], ["Ti", 1.067, 1.314, 16.185], ["Ti", 4.31, 4.947, 15.632], ["Ti", 0.116, 8.76, 15.722], ["Ti", -0.996, 3.112, 15.794], ["Ti", 2.161, 6.841, 15.722], ["Al", -0.495, 1.534, 13.428], ["Al", 2.685, 5.212, 13.451], ["Al", -1.515, 8.98, 13.437], ["Al", 4.858, 3.351, 13.448], ["Al", 0.565, 7.095, 13.448], ["Ti", 2.182, 2.452, 13.576], ["Ti", 5.395, 6.172, 13.426], ["Ti", 4.28, 0.583, 13.396], ["Ti", 0.045, 4.323, 13.452], ["Ti", 3.262, 7.962, 13.404], ["Al", 0.504, 2.691, 11.14], ["Al", 3.747, 6.379, 11.113], ["Al", 2.588, 0.836, 11.139], ["Al", 5.867, 4.539, 11.12], ["Al", 1.628, 8.256, 11.105], ["Ti", 3.167, 3.594, 11.149], ["Ti", -1.057, 7.328, 11.104], ["Ti", 5.288, 1.763, 11.105], ["Ti", 1.074, 5.483, 11.127], ["Ti", 4.314, 9.169, 11.122], ["Ti", 0.54, 6.739, 20.795], ["Ti", 6.842, 1.165, 20.826], ["Ti", 2.652, 4.786, 20.76], ["Ti", -1.616, 8.635, 20.843], ["Ti", 4.788, 2.931, 20.518], ["Al", 5.247, 5.7, 20.786], ["Al", 4.172, 0.245, 20.726], ["Al", -0.155, 3.881, 20.996], ["Al", 3.148, 7.584, 20.909], ["Al", 2.012, 2.101, 20.834], ["Ti", -0.531, 5.574, 23.081], ["Ti", 2.719, 9.225, 23.11], ["Ti", 1.563, 3.701, 23.135], ["Ti", 4.848, 7.383, 23.079], ["Ti", 3.671, 1.823, 23.049], ["Al", 4.265, 4.575, 23.064], ["Al", 0.052, 8.346, 23.067], ["Al", 6.342, 2.739, 23.121], ["Al", 2.157, 6.45, 23.092], ["Al", 0.994, 0.918, 23.104], ["Ti", 5.916, 4.372, 25.397], ["Ti", 1.682, 8.072, 25.415], ["Ti", 0.545, 2.51, 25.435], ["Ti", 3.803, 6.217, 25.408], ["Ti", 2.66, 0.666, 25.402], ["Al", 3.234, 3.435, 25.401], ["Al", -0.997, 7.159, 25.406], ["Al", 5.335, 1.577, 25.409], ["Al", 1.112, 5.294, 25.42], ["Al", 4.378, 9.001, 25.416], ["Al", 5.215, 3.98, 18.073], ["Cl", 1.2, 5.245, 18.874], ["Ti", 0.252, 2.897, 18.488], ["Cl", 1.407, 8.28, 17.713], ["Al", 2.981, 2.485, 18.316], ["Cl", 3.862, 6.542, 17.41], ["Cl", 0.17, 0.411, 18.562], ["Ti", 5.446, 1.279, 18.022], ["Cl", -1.168, 7.091, 19.07]]}, "run_times": ["r²SCAN relaxation of a bulk crystal, in our DFT code (2 atoms): 12 s on 16 vCPUs (AMD EPYC).", "r²SCAN relaxation of the bulk crystals on their common plane lattice, in our DFT code (2 atoms): 26 s on 16 vCPUs (AMD EPYC).", "search for the stack's forms with the learned potentials PET-MAD-XS and PET-MAD, 10 runs (105 to 109 atoms): 890 to 3,073 s each on 16 vCPUs (AMD EPYC, Intel Xeon).", "r²SCAN relaxation of the stack, in our DFT code, 12 runs (105 to 111 atoms): 300 to 1,444 s each on 16 vCPUs (AMD EPYC, Intel Xeon).", "r²SCAN single point of a strained bulk crystal, in our DFT code (2 atoms): 57 s on 16 vCPUs (Intel Xeon).", "r²SCAN single point, in our DFT code, 5 runs (109 to 111 atoms): 152 to 257 s each on one H100.", "r²SCAN relaxation of the stack, in our DFT code, 3 runs (109 to 111 atoms): 41 to 45 s each on one H100.", "r²SCAN single point, in our DFT code (109 atoms): 5,492 s on 32 vCPUs (AMD EPYC).", "search for the weakest cut with the learned potentials PET-MAD-XS and PET-MAD, 2 runs (109 atoms): 176 to 226 s each on 16 vCPUs (Intel Xeon).", "r²SCAN relaxation of one of the parted halves, in our DFT code, 14 runs (52 to 57 atoms): 46 to 833 s each on 16 vCPUs (AMD EPYC, AMD EPYC 9755, Intel Xeon, Intel Xeon 6975P-C).", "r²SCAN single point, in our DFT code, 4 runs (53 to 56 atoms): 3,108 to 10,052 s each on 16 vCPUs (AMD EPYC, AMD EPYC 9755, Intel Xeon, Intel Xeon 6975P-C).", "PBEsol relaxation of a bulk crystal, in our DFT code (2 atoms): 17 s on 16 vCPUs (AMD EPYC).", "PBEsol single point, in our DFT code, 2 runs (53 to 56 atoms): 471 to 492 s each on 16 vCPUs (AMD EPYC 9755, Intel Xeon 6975P-C).", "RPBE relaxation of a bulk crystal, in our DFT code (2 atoms): 25 s on 16 vCPUs (Intel Xeon).", "RPBE single point, in our DFT code, 2 runs (53 to 56 atoms): 275 to 329 s each on 16 vCPUs (AMD EPYC, Intel Xeon 6975P-C).", "PBEsol single point, in our DFT code (109 atoms): 33 s on one H100.", "RPBE single point, in our DFT code (109 atoms): 23 s on one H100.", "r²SCAN transmission in our DFT code, 4 runs (189 to 191 atoms): 54 to 690 s each on one H100.", "PBEsol transmission in our DFT code (189 atoms): 70 s on one H100.", "LAK transmission in our DFT code (189 atoms): 83 s on one H100."]}